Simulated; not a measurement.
{"formula": "CeRh2B2C", "space_group": "I4/mmm", "property": "a calculation that gave no result", "of": {"calculation": "magnetocrystalline anisotropy", "settings": {"functional": "r2SCAN", "self-consistent": false}}, "method": {"name": "magnetocrystalline anisotropy, for the crystal as relaxed in r²SCAN", "program": "dft"}, "notes": ["The remaining notes are on the crystal's structure and ground state.", "r²SCAN leaves the 4f electron of trivalent Ce at the Fermi level, which can make an insulator a metal. A partly filled 4f shell has several states in r²SCAN, and a calculation can end in one that is up to 0.1 eV per atom above the lowest.", "r²SCAN can give a metal moments that are too large, or that the real one lacks, and can choose the wrong order."], "structure": {"cell": {"a": 3.843, "c": 10.17}, "sites": [["Ce", "2a", 0, 0, 0], ["Rh", "4d", 0, 0.5, 0.25], ["B", "4e", 0, 0, 0.3522], ["C", "2b", 0, 0, 0.5]], "relaxed_in": "r²SCAN", "starting_structure": "a measured one from the Crystallography Open Database"}, "ground_state": {"method": "r²SCAN", "program": "dft", "energy_above_hull_meV_per_atom": 0, "magnetic_order": "antiferromagnetic"}, "notes_on_the_results": {"notes": ["The anisotropy is not settled, since the spins' response to spin–orbit coupling could not be solved."]}, "run_times": {"this_calculation": ["r²SCAN single point with force-theorem magnetic anisotropy, stopped by an error (12 atoms, 300 k-points, spin-polarised): 49 s on 16 vCPUs (AMD EPYC)."]}}